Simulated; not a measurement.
{"formula": "CuMn5Te8", "space_group": "F-43m", "property": "band gap", "method": {"name": "HSE06, without phonons or spin–orbit coupling", "program": "dft", "known_error": "In our tests HSE06 and r²SCAN disagreed on which magnets are half-metals, as on Co₂MnSi and Co₂FeSi, and we have no test of one spin's gap against measurement."}, "notes": ["HSE06 exaggerates a metal's splitting of the spins, and can make a half-metal of one that really has no such gap, or no moments.", "The calculation keeps the crystal's symmetry, so it could miss a gap that needs orbitals or charges to order, or atoms to pair.", "The remaining notes are on the crystal's structure and ground state.", "r²SCAN+rVV10 can give a metal moments that are too large, or that the real one lacks, and can choose the wrong order.", "r²SCAN's large moments on Mn made several metals' volumes over 5% too large in our tests."], "caution": "The crystal's structure or ground state is in some doubt; see the notes after the results.", "structure": {"cell": {"a": 11.418}, "sites": [["Cu", "4a", 0, 0, 0], ["Mn", "4c", 0.25, 0.25, 0.25], ["Mn", "16e", 0.628, 0.628, 0.628], ["Te", "16e", 0.3836, 0.3836, 0.3836], ["Te", "16e", 0.8703, 0.8703, 0.8703]], "relaxed_in": "r²SCAN+rVV10", "starting_structure": "a calculated one from the Alexandria database"}, "values": {"band_gap_eV": 0.0, "gap_of_one_spin_eV": 1.55}, "ground_state": {"method": "r²SCAN+rVV10", "program": "dft", "energy_above_hull_meV_per_atom": 27, "band_gap_eV": 0.0, "band_gap_with_spin_orbit_eV": 0.0, "magnetic_order": "ferromagnetic"}, "notes_on_the_results": {"notes": ["It is a half-metal in HSE06: the minority spin has a gap of 1.55 eV, with the Fermi level about 0.4 eV above the gap's lower edge.", "In r²SCAN+rVV10 it is a half-metal too.", "The remaining notes are on the crystal's structure and ground state.", "The Mn ions lie on a symmetry axis and, by a rough count from the net moment, may have their d level partly filled, and no run started from a Jahn–Teller distortion that alternates from ion to ion. So r²SCAN+rVV10 could have missed a gap that needs such a distortion, or an order of the orbitals or charges."]}, "run_times": {"this_property": ["HSE06 single point with band energies, 2 runs (14 atoms, 4×4×4 k-mesh, bands at 2 k-points, spin-polarised): 82 to 93 s each on 32 vCPUs (AMD EPYC).", "PBEsol+U single point, 2 runs (14 atoms, 2×2×2 k-mesh, spin-polarised): 7 to 11 s each on 4 vCPUs (AMD EPYC).", "PBEsol+U search for the lowest filling of the orbitals (14 atoms, 2×2×2 k-mesh, spin-polarised, light settings): 8 s on 4 vCPUs (AMD EPYC).", "Together these used 95 vCPU-minutes."]}}